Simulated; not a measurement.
{"formula": "MgHf3", "space_group": "I4/mmm", "property": "orbital make-up of the electronic states", "method": {"name": "r²SCAN, with Löwdin's projections of the states", "program": "our DFT code", "known_error": "In our tests on 61 crystals, our DFT code and VASP agreed within 0.05 eV on a centre and 1 point on a share nine times in ten, but another choice of orbitals often changes a share by 10 to 60% of itself, and typically moves a centre by 0.1 eV, or by 0.3 for an early metal's d and 0.7 for a metal's p."}, "notes": ["Our DFT code projects the states on free atoms' orbitals, made orthogonal by Löwdin's method, and our own script averages over energy, so counts and shares are approximate.", "A shell's centre is the mean energy of the middle 80% of its filled states, over all its element's atoms, and its marks are the means around their 10% and 90% points. Its count includes its share of the bonds, so a formally empty shell has one too.", "Energies are from the Fermi level, and states are counted down to −17 eV. A shell may have gaps between its marks, so its centre is a mean and needn't be a level. Weight in a distant band can pull a mark far out, and the centre too.", "Densities of states are of both spins, and are converged to about 5%, except beside narrow peaks and in dips. Those at the Fermi level are averaged over about 0.1 eV, so beside a steep edge they take in its tail.", "The rest of the states lies in shells that aren't named, such as most elements' outer s, or in no orbital, as between the atoms. Most metals' empty p shells aren't projected on, so their neighbours' counts and shares take in part of that weight.", "These states are calculated without spin–orbit coupling, which would split Hf 5d."], "values": {"filled_shells": {"Hf 5d": {"electrons_per_atom": 3.2, "centre_eV": -1.36, "lower_mark_eV": -3.2, "upper_mark_eV": -0.3}}, "states_at_the_fermi_level_per_eV_per_atom": 0.57, "mean_states_per_eV_per_atom_in_ranges_from_the_fermi_level": {"−1.5 to 0 eV": 1.13, "−0.3 to 0 eV": 0.76, "0 to 0.3 eV": 0.73, "0 to 1.5 eV": 0.88}, "shares_at_the_fermi_level_percent": {"Hf 5d": 80, "the rest": 20}, "states_at_the_fermi_level_per_eV_per_atom_of_its_element": {"Hf 5d": 0.61}}, "structure": {"cell": {"a": 4.388, "c": 8.992}, "sites": [["Mg", "2a", 0, 0, 0], ["Hf", "2b", 0, 0, 0.5], ["Hf", "4d", 0, 0.5, 0.25]], "relaxed_in": "r²SCAN", "starting_structure": "a calculated one from the Materials Project"}, "ground_state": {"method": "r²SCAN", "program": "our DFT code", "energy_above_hull_meV_per_atom": 102, "magnetic_order": "none"}, "notes_on_the_results": {"notes": ["Within 1.5 eV of the Fermi level the density of states, per eV and atom and averaged over about 0.1 eV, is highest (1.57) at −0.40 eV. It stays above half of that from −1.28 to −0.18 eV. Within 1.5 eV of the Fermi level it is lowest (0.51) at −0.05 eV."]}, "run_times": {"this_property": ["Our DFT code, r²SCAN single point with density of states (4 atoms, 9×9×9 k-mesh, 17×17×17 k-mesh for the density of states): 47 s on 4 vCPUs (Intel Xeon)."]}}